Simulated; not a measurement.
{"formula": "AgMgRhF6", "space_group": "P-31c", "property": "Seebeck coefficient against doping and temperature", "of": {"carriers": "electrons"}, "method": {"name": "Boltzmann equation at a constant relaxation time, on HSE06's bands with spin–orbit coupling, as our own script fitted them to its levels and r²SCAN's", "program": "The DFT code and BoltzTraP2 26.3.1", "known_error": "In our only tests with gaps over 1 eV in r²SCAN, on three oxides and TiCoSb, whose gaps reach 2.2 eV, it fell short of all 14 measured coefficients, typically by a third."}, "notes": ["BoltzTraP2 interpolated the bands from 53 k-points that symmetry leaves distinct, and misses further points near the edges by about 4 meV.", "Each mass is that of one parabolic band with as many electrons and the same conductivity or Seebeck coefficient.", "The values without an axis are for grains of all orientations side by side.", "While one sign of carrier conducts, the coefficient depends on how the relaxation time changes with energy, and not on its length. The second set of values has scattering in proportion to the density of states, which in doped crystals missed measurements by more, nearly always falling short, and sometimes had the wrong sign.", "Doping only moves the Fermi level in the static crystal's bands, which is crude at 10²¹ per cm³. Phonon drag and polarons are left out, and whether the crystal can be so doped or so heated isn't calculated.", "The remaining notes are on the crystal's structure and ground state.", "r²SCAN puts Cu's and Ag's filled d levels too high, so such a compound's gap is typically 1 to 2 eV too narrow, and can close."], "caution": "Some of these results are doubtful; see the notes after them.", "values": {"net_doping_per_cm3": [1e+18, 1e+19, 1e+20, 1e+21], "seebeck_coefficient_microvolt_per_K": {"300 K": [-784, -586, -387, -189], "600 K": [-834, -636, -437, -238], "900 K": [-857, -658, -460, -260]}, "seebeck_coefficient_with_scattering_by_density_of_states_microvolt_per_K": {"300 K": [-772, -574, -376, -184], "600 K": [-826, -627, -429, -230], "900 K": [-847, -649, -450, -250]}, "seebeck_coefficient_by_axis_microvolt_per_K": {"a": {"300 K": [-807, -609, -410, -213], "600 K": [-852, -654, -456, -256], "900 K": [-869, -670, -472, -272]}, "c": {"300 K": [-763, -565, -366, -165], "600 K": [-810, -612, -413, -214], "900 K": [-838, -639, -441, -242]}}, "conductivity_over_relaxation_time_1e18_per_ohm_m_s": {"300 K": [0.0046, 0.046, 0.46, 4.2], "600 K": [0.0033, 0.033, 0.33, 3.1], "900 K": [0.0025, 0.025, 0.25, 2.4]}, "conductivity_over_relaxation_time_by_axis_1e18_per_ohm_m_s": {"a": {"300 K": [0.0033, 0.033, 0.33, 3.2], "600 K": [0.0028, 0.028, 0.28, 2.8], "900 K": [0.0023, 0.023, 0.23, 2.2]}, "c": {"300 K": [0.0072, 0.072, 0.71, 6.3], "600 K": [0.0043, 0.043, 0.43, 3.9], "900 K": [0.003, 0.03, 0.29, 2.8]}}, "fermi_level_above_the_conduction_band_bottom_eV": {"300 K": [-0.19, -0.13, -0.07, 0.0], "600 K": [-0.42, -0.3, -0.18, -0.05], "900 K": [-0.66, -0.48, -0.31, -0.12]}, "conductivity_mass_in_electron_masses": {"300 K": [6.1, 6.1, 6.2, 6.6], "600 K": [8.5, 8.5, 8.6, 9.0], "900 K": [11, 11, 11, 12]}, "seebeck_mass_in_electron_masses": {"300 K": [9.5, 9.5, 9.4, 8.7], "600 K": [7.0, 7.0, 7.0, 6.6], "900 K": [5.6, 5.6, 5.5, 5.3]}, "highest_power_factor_over_relaxation_time_1e10_W_per_m_K2_s": {"300 K": 15, "600 K": 18, "900 K": 16}, "doping_at_that_power_factor_per_cm3": {"300 K": 1e+21, "600 K": 1e+21, "900 K": 1e+21}, "seebeck_coefficient_at_that_power_factor_microvolt_per_K": {"300 K": -189, "600 K": -238, "900 K": -260}, "gap_of_these_bands_eV": 3.91}, "structure": {"cell": {"a": 5.255, "c": 10.422}, "sites": [["Ag", "2b", 0, 0, 0], ["Mg", "2c", "1/3", "2/3", 0.25], ["Rh", "2d", "2/3", "1/3", 0.25], ["F", "12i", 0.0013, 0.3598, 0.648]], "relaxed_in": "r²SCAN", "starting_structure": "a calculated one from the Alexandria database"}, "ground_state": {"method": "r²SCAN", "program": "dft", "energy_above_hull_meV_per_atom": 30, "magnetic_order": "none"}, "notes_on_the_results": {"notes": ["The electrons are so heavy that they may hop rather than move in bands, which the calculation assumes.", "The bands are r²SCAN's, corrected by a fit to HSE06's own levels at 38 k-points. Near the edges the fit misses a point that is left out of it by about 8 meV, on average.", "The bands have a gap of 3.91 eV, against a gap of 2.21 eV in r²SCAN with spin–orbit coupling.", "Within 0.3 eV of their bottom, the conduction bands have minima at a point near k = (0.46, −0.23, 0.36) (2 valleys) and at a point near k = (0.33, 0.33, 0.28) (2 valleys, 0.16 eV higher). Here k is in the reciprocal axes of the conventional cell. Near the valence band's top the fit misses one of HSE06's own levels by 27 meV. Valleys with a barrier of under 15 meV between them count as one.", "The highest power factor is sought among the dopings of 10¹⁷ to 10²¹ per cm³ that give the coefficient the carriers' own sign, and leave the Fermi level within 0.5 eV of the gap. At 300, 600 and 900 K it is still rising at one of those limits."]}, "run_times": {"this_property": ["r²SCAN+SOC single point with band energies, 4 runs (18 atoms, 48 k-points): from 8 s (bands at 28 k-points) to 21 s (bands at 8 k-points) on 16 vCPUs, summing to 62 s.", "Gaussian-process model of a hybrid's correction to the bands, 3 runs: 1 to 2 s each on 4 vCPUs (AMD EPYC), summing to 4 s.", "HSE06+SOC single point with band energies, 5 runs (18 atoms, 32 k-points, bands at 6 k-points, light settings): 2.8 to 3.8 min each on 32 vCPUs (Intel Xeon), summing to 16 min.", "BoltzTraP2, band interpolation and Boltzmann transport (18 atoms, 17 bands, 53 irreducible k-points): 6 s on 4 vCPUs (AMD EPYC).", "BoltzTraP2, band interpolation and search for valleys (18 atoms, 17 bands, 53 irreducible k-points): 2 s on 4 vCPUs (AMD EPYC).", "Together these used 8.6 vCPU-hours."]}}